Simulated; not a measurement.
{"formula": "MnInCrS4", "space_group": "Imma", "property": "phonon spectrum", "method": {"name": "harmonic phonons by finite displacements in r²SCAN", "program": "The DFT code for the forces and phonopy 4.13 for the interpolation, with our own scripts for the force constants and sums", "known_error": "In our tests of r²SCAN on magnetic insulators, mostly with a U, the highest optical frequency at Γ, without any longitudinal shift, was typically 1% from the measured one and at worst 35% (17 crystals), and the entropy, which lacks the spins' part, up to 22% too low (4)."}, "notes": ["The force constants are from frozen waves at 5 distinct wavevectors, on a superlattice that is at least 14 Å across.", "The LO–TO splitting is from Born charges and ε∞ found by perturbation theory with PBEsol+U, on the crystal as relaxed in PBEsol+U, with a U of 2.8 eV on Cr and 3.9 eV on Mn, so the longitudinal modes and the highest frequency are less sure than the rest.", "The optical frequencies at Γ are without the shift of the longitudinal modes.", "The sums over the modes are given whether or not the crystal survives to each temperature, and leave out anharmonicity, thermal expansion and the spins' part.", "An instability between the calculated wavevectors could be missed, as could a weak one to a uniform strain.", "The Debye temperature is that of a Debye spectrum with the same mean frequency, and can lie far from the usual one, which rests on the sound waves.", "The dispersion's lines are in the reciprocal axes of the conventional cell, and run from Γ up to the wave that doubles the primitive cell. A point with * is interpolated, which is least sure for the lowest branches, and can make a real mode imaginary. At ζ = 0 the longitudinal modes have their shift for that direction.", "Wavevectors q are in the reciprocal axes of the conventional cell.", "The remaining notes are on the crystal's structure and ground state.", "r²SCAN can choose the wrong magnetic order, or give one to a crystal that really has none."], "caution": "The crystal's structure or ground state is in some doubt; see the notes after the results.", "structure": {"cell": {"a": 7.292, "b": 7.422, "c": 10.474}, "sites": [["Mn", "4e", 0, 0.25, 0.6264], ["In", "4a", 0, 0, 0], ["Cr", "4c", 0.25, 0.25, 0.25], ["S", "8h", 0, 0.0265, 0.2493], ["S", "8i", 0.2462, 0.25, 0.0189]], "relaxed_in": "r²SCAN", "starting_structure": "a calculated one from the Materials Project"}, "values": {"has_imaginary_modes": false, "highest_frequency_cm-1": 374, "optical_frequencies_at_gamma_cm-1": [68, 71, 90, 105, 108, 121, 122, 130, 139, 140, 165, 194, 201, 216, 217, 218, 218, 220, 221, 240, 250, 262, 264, 267, 270, 273, 277, 282, 285, 286, 300, 310, 315, 321, 324, 326, 333, 358, 358], "highest_longitudinal_frequency_at_gamma_cm-1": 374, "frequencies_at_zone_boundary_cm-1": {"q = (1/2, 0, 1/2)": [50, 57, 67, 89, 90, 91, 103, 103, 113, 125, 150, 159, 174, 176, 179, 193, 195, 206, 212, 226, 227, 228, 249, 249, 251, 258, 262, 276, 280, 282, 284, 285, 292, 294, 310, 312, 312, 314, 342, 353, 360, 362], "q = (0, 1/2, 1/2)": [51, 56, 68, 70, 96, 99, 109, 117, 123, 131, 152, 157, 160, 160, 169, 202, 207, 210, 221, 226, 240, 244, 246, 248, 254, 259, 261, 263, 271, 275, 275, 279, 284, 297, 310, 318, 320, 322, 329, 342, 364, 367], "q = (0, 0, 1)": [54, 72, 77, 89, 96, 98, 100, 129, 130, 135, 136, 160, 170, 171, 172, 184, 197, 207, 221, 221, 232, 251, 251, 252, 252, 256, 260, 265, 266, 278, 283, 288, 292, 303, 306, 313, 321, 322, 323, 332, 360, 370], "q = (1/2, 1/2, 0)": [70, 70, 73, 73, 103, 103, 119, 119, 132, 132, 142, 142, 166, 166, 184, 184, 196, 196, 215, 215, 247, 247, 251, 251, 255, 255, 268, 268, 274, 274, 288, 288, 300, 300, 308, 308, 312, 312, 337, 337, 361, 361]}, "dispersion_cm-1": {"(ζ, 0, 0)": {"ζ = 0": [0, 0, 0, 68, 71, 90, 108, 108, 121, 125, 130, 139, 140, 165, 194, 201, 216, 217, 217, 218, 221, 221, 240, 250, 262, 264, 267, 270, 273, 277, 282, 286, 300, 310, 310, 315, 321, 324, 326, 353, 358, 358], "ζ = 1/2*": [44, 68, 73, 83, 86, 96, 102, 111, 122, 123, 141, 146, 172, 180, 187, 189, 197, 205, 210, 222, 230, 230, 245, 247, 249, 263, 270, 271, 278, 284, 285, 285, 287, 304, 310, 313, 314, 320, 335, 349, 358, 361], "ζ = 1": [54, 72, 77, 89, 96, 98, 100, 129, 130, 135, 136, 160, 170, 171, 172, 184, 197, 207, 221, 221, 232, 251, 251, 252, 252, 256, 260, 265, 266, 278, 283, 288, 292, 303, 306, 313, 321, 322, 323, 332, 360, 370]}, "(0, ζ, 0)": {"ζ = 0": [0, 0, 0, 68, 72, 90, 105, 108, 121, 122, 130, 139, 140, 165, 194, 201, 217, 217, 218, 220, 221, 229, 250, 253, 262, 264, 267, 270, 277, 280, 282, 285, 286, 300, 310, 315, 321, 324, 333, 345, 358, 358], "ζ = 1/2*": [54, 65, 66, 83, 97, 99, 109, 119, 128, 129, 132, 146, 148, 174, 193, 194, 200, 210, 223, 227, 230, 241, 249, 253, 258, 260, 261, 266, 267, 274, 282, 283, 284, 295, 309, 315, 322, 327, 328, 339, 358, 366], "ζ = 1": [54, 72, 77, 89, 96, 98, 100, 129, 130, 135, 136, 160, 170, 171, 172, 184, 197, 207, 221, 221, 232, 251, 251, 252, 252, 256, 260, 265, 266, 278, 283, 288, 292, 303, 306, 313, 321, 322, 323, 332, 360, 370]}, "(0, 0, ζ)": {"ζ = 0": [0, 0, 0, 68, 71, 90, 105, 108, 122, 125, 130, 139, 140, 165, 194, 201, 216, 217, 218, 220, 221, 232, 240, 250, 262, 264, 267, 270, 273, 277, 283, 285, 286, 304, 310, 315, 324, 326, 333, 337, 358, 374], "ζ = 1/2*": [44, 46, 73, 75, 78, 94, 101, 113, 117, 129, 132, 146, 154, 162, 201, 205, 206, 215, 215, 221, 231, 234, 240, 242, 259, 264, 264, 267, 273, 278, 282, 284, 284, 298, 312, 315, 322, 324, 331, 338, 361, 371], "ζ = 1": [54, 72, 77, 89, 96, 98, 100, 129, 130, 135, 136, 160, 170, 171, 172, 184, 197, 207, 221, 221, 232, 251, 251, 252, 252, 256, 260, 265, 266, 278, 283, 288, 292, 303, 306, 313, 321, 322, 323, 332, 360, 370]}}, "density_of_states": {"bin_width_cm-1": 20, "percent_of_modes": [0, 0, 2, 6, 4, 6, 6, 5, 4, 4, 7, 7, 7, 12, 9, 8, 5, 3, 3]}, "mean_frequency_cm-1": 218, "mean_frequency_by_element_cm-1": {"Mn": 164, "In": 123, "Cr": 224, "S": 254}, "debye_temperature_of_the_mean_frequency_K": 418, "widest_gap_cm-1": 0, "zero_point_energy_meV_per_atom": 40.5, "vibrational_free_energy_meV_per_atom": {"50 K": 40, "100 K": 38, "200 K": 23, "298 K": -1, "600 K": -116, "1000 K": -328}, "vibrational_entropy_J_per_K_mol_atoms": {"50 K": 2.2, "100 K": 7.8, "200 K": 19.2, "298 K": 27.8, "600 K": 44.3, "1000 K": 56.8}, "isochoric_heat_capacity_J_per_K_mol_atoms": {"50 K": 4.6, "100 K": 12.2, "200 K": 20.0, "298 K": 22.5, "600 K": 24.3, "1000 K": 24.7}, "isochoric_specific_heat_at_298_K_J_per_g_K": 0.45, "mean_on_site_force_constant_N_per_m": {"Mn": 104, "In": 137, "Cr": 173, "S": 131}, "rms_displacement_along_one_axis_at_298_K_Å": {"Mn": 0.095, "In": 0.096, "Cr": 0.08, "S": 0.088}, "rms_displacement_along_one_axis_at_0_K_Å": {"Mn": 0.047, "In": 0.04, "Cr": 0.042, "S": 0.05}, "rms_displacement_by_axis_at_298_K_Å": {"Mn": {"a": 0.095, "b": 0.097, "c": 0.093}, "In": {"a": 0.102, "b": 0.089, "c": 0.096}, "Cr": {"a": 0.078, "b": 0.082, "c": 0.079}, "S": {"a": 0.087, "b": 0.089, "c": 0.087}}}, "ground_state": {"method": "r²SCAN", "program": "dft", "energy_above_hull_meV_per_atom": 23, "magnetic_order": "antiferromagnetic"}, "notes_on_the_results": {"notes": ["The zone's boundary is listed only where a wave doubles the cell. The softest mode there has 69% of its kinetic energy on In and 24% on S, and moves the atoms mostly along b. In moves furthest.", "The spectrum has no gap wider than 6 cm⁻¹.", "The forces are those of its calculated antiferromagnetic order at 0 K.", "The remaining notes are on the crystal's structure and ground state.", "Without a U, the gap in r²SCAN of a compound with moments on an open d shell can be several times too narrow."]}, "run_times": {"this_property": ["r²SCAN single point, 65 runs (spin-polarised): from 24 s (28 atoms, 64 k-points) to 1.9 min (56 atoms, 32 k-points) on 16 vCPUs (AMD EPYC), summing to 77 min.", "PBEsol+U single point (28 atoms, 24 k-points, spin-polarised): 25 s on 4 vCPUs (AMD EPYC).", "PBEsol+U single point (28 atoms, 72 k-points, spin-polarised): 16 s on 16 vCPUs (AMD EPYC).", "PBEsol+U relaxation (28 atoms, 24 k-points, spin-polarised, 5 steps): 15 s on 16 vCPUs (AMD EPYC).", "PBEsol+U single point with band energies, 3 runs (28 atoms, 72 k-points, spin-polarised): from 26 s (bands at 17 k-points) to 44 s (bands at 44 k-points) on 16 vCPUs (AMD EPYC), summing to 1.7 min.", "PBEsol+U DFPT permittivity and Born charges with their ground state (28 atoms, 36 k-points, further k-points of its own for the field's response, spin-polarised): 3.4 min on 16 vCPUs (AMD EPYC).", "phonopy, phonon spectrum and thermal properties from given force constants (14 atoms): 6 s on 4 vCPUs (Intel Xeon).", "phonopy, phonon density of states from given force constants (14 atoms): 4 s on 4 vCPUs (Intel Xeon).", "phonopy, phonon dispersion from given force constants (14 atoms): 1 s on 4 vCPUs (Intel Xeon).", "Together these used 22 vCPU-hours."]}}